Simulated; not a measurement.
{"formula": "MnCoNiSb", "space_group": "F-43m", "property": "Mössbauer parameters", "of": {"nucleus": "121Sb"}, "method": {"name": "r²SCAN", "program": "dft", "known_error": "In our tests its isomer shifts missed 16 measured ones by 0.5 mm/s on average, and its quadrupole couplings missed 83 measured ones of various elements, three of them Sb's, by 10% in the median."}, "notes": ["The parameters are for atoms at rest. Velocities are for the γ ray of 37.13 keV.", "The hyperfine field rests on the calculated magnetic order, leaves out its orbital and dipolar parts, and isn't given as a value. At Sb in Pd₂MnSb it was 15% too large (Phys. Rev. C 13, OSTI 7362589).", "The isomer shift is against InSb, from the density at the nucleus by a straight line that is fitted to the measured shifts of 16 sites. In our tests that line put InSb itself at +0.47 mm/s, and not at zero. How well it ranks similar crystals hasn't been tested.", "The values leave out spin–orbit coupling.", "The remaining notes are on the crystal's structure and ground state.", "r²SCAN puts the magnetic metals Cr, Fe and Co too low in energy beside many of their compounds, so one that has been made can seem unstable, most of all where that element is among its competing phases.", "r²SCAN can give a metal moments that are too large, or that the real one lacks, and can choose the wrong order."], "structure": {"cell": {"a": 6.058}, "sites": [["Mn", "4a", 0, 0, 0], ["Co", "4c", 0.25, 0.25, 0.25], ["Ni", "4d", 0.75, 0.75, 0.75], ["Sb", "4b", 0.5, 0.5, 0.5]], "relaxed_in": "r²SCAN", "starting_structure": "a calculated one from the Open Quantum Materials Database"}, "values": {"sites": {"Sb": {"isomer_shift_mm_per_s": 3.04, "quadrupole_coupling_mm_per_s": 0, "contact_hyperfine_field_T": null}}}, "ground_state": {"method": "r²SCAN", "program": "dft", "energy_above_hull_meV_per_atom": 171, "magnetic_order": "ferromagnetic"}, "notes_on_the_results": {"notes": ["At Sb the calculation gives a contact hyperfine field of +112.7 T, counted as positive along the crystal's net spin moment.", "By Löwdin's projections, Sb's valence shell holds 1.60 s and 3.94 p electrons. These counts move charge from anions to cations, so they compare only between sites with like neighbours, and to about 0.03 electron. In a few test crystals an s electron was worth about −19 mm/s of shift, and a p electron +1."]}, "run_times": {"this_property": ["r²SCAN single point with electric field gradients (4 atoms, 26×26×26 k-mesh, spin-polarised): 52 s on 16 vCPUs (Intel Xeon).", "r²SCAN single point with electric field gradients (4 atoms, 19×19×19 k-mesh, spin-polarised): 2.5 min on 4 vCPUs (Intel Xeon).", "r²SCAN single point (4 atoms, 16×16×16 k-mesh, spin-polarised): 2.0 min on 4 vCPUs (Intel Xeon).", "Together these used 32 vCPU-minutes."]}}